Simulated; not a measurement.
{"guest": "H", "face": "Ir(111)", "about": "H in place of Ir, from the face inwards. That bears on whether it gathers at the face of a growing film of Ir, or is buried in it. The face was cut from the crystal with a = 3.86 Å.", "method": "Plane-wave PAW DFT in VASP 6.6.1, with its usual datasets at 450 eV. rev-vdW-DF2 made the structures, from the proposals of the learned potential PET-MAD. RPBE, BEEF-vdW and r²SCAN+rVV10 are single points on those, with all lengths scaled to each one's own lattice. The face is an ideal one, in a small cell with no other defect, and energies are electronic unless they say otherwise. The slab is Ir54, 11.1 Å thick with its lowest 18 atoms held, in a cell of 0.58 nm² by 24.6 Å. Its k-mesh is 3×3 for structures and 4×4 shifted for energies, which are extrapolated from a Gaussian smearing of 0.2 eV, and have a dipole correction. The slab's runs have no spin, and each state was tested for a magnet from one start in rev-vdW-DF2. Against rev-vdW-DF2's, lengths are +0.7% in RPBE, +0.6% in BEEF-vdW, -0.4% in r²SCAN+rVV10. The guest is counted from ½ H2, in the gas, and the atom that it replaces from solid Ir.", "search": "One Ir atom was replaced in each of 3 of its planes. At each site, PET-MAD relaxed 32 starts up to 1.5 Å off the site, and DFT the lowest one or two that stayed within 2.4 Å of it and left the other atoms on theirs. Any structure in which whole planes of the film had slid was set aside, even if lower, since these values are for the unfaulted film. The guest may be lower between the atoms, on top of the face, or where a neighbour has filled the site, none of which is sought here, and nor is any barrier.", "known_errors": ["Our check against measurements, mostly quoted ones, had only lone atoms in pure metals, with no halogen and only two on a lattice site. It added the interstitials' zero-point energies. For the deepest H's energy against the enthalpy of solution in the bulk, in 14 cases (H), rev-vdW-DF2 was off by a mean 0.11 eV (24% of their mean size), and by 21% in the changes between them, which met our mark. The first figure is 42% in RPBE, 52% in BEEF-vdW and 23% in r²SCAN+rVV10. For the face's state against the deepest, beside the enthalpy of segregation, in 15 cases (C, S, Si and H), rev-vdW-DF2 was off by a mean 0.29 eV (23% of their mean size), and by 56% in the changes between them, which missed our mark. The first figure is 25% in RPBE, 25% in BEEF-vdW and 30% in r²SCAN+rVV10. Those on a lattice site were off by 0.70 eV (50%) and 0.75 eV (79%), against measurements that we had marked beforehand as weak.", "In random samples, the differences between a case's states and tops moved by a mean 0.01 eV (1% of their mean size) and at most 0.10 eV, in 174 cases, with two more k-points each way in rev-vdW-DF2. Lone atoms' formation energies then moved by a mean 0.01 eV (1% of their mean size) and at most 0.14 eV, in 171 cases. The Bader charges' grid wasn't tested.", "Our DFT code, a second code with its own datasets, differed on the energies between states and tops by a mean 0.02 eV (1% of their mean size) and at most 0.14 eV, in 122 cases, and in r²SCAN+rVV10 by a mean 0.02 eV (1% of their mean size) and at most 0.15 eV, in 122 cases. It didn't repeat the formation energies.", "On lattice sites, a larger slab moved those differences in rev-vdW-DF2 by a mean 0.11 eV (13% of their mean size) and at most 0.53 eV, in 18 cases, and the formation energies by a mean 0.09 eV (5% of their mean size) and at most 0.59 eV, in 20 cases.", "Between the atoms, a larger slab moved those differences in rev-vdW-DF2 by a mean 0.08 eV (4% of their mean size) and at most 0.37 eV, in 9 cases, and the formation energies by a mean 0.05 eV (4% of their mean size) and at most 0.20 eV, in 9 cases.", "With three times the starts, on the same potential, 1 of 119 states and 1 of 15 tops were new or over 0.05 eV lower."], "sites": [{"site_under_the_outermost_atoms_Å": 0.0, "the_guest_lies": "at the side of the vacancy, whose own cost these energies include", "formation_energy_eV": {"rev-vdW-DF2": 1.08, "RPBE": 1.07, "BEEF-vdW": 1.12, "r²SCAN+rVV10": 1.04, "range": "0.08 eV, 7% of their mean size", "signs": "agree"}, "energy_over_that_at_4.4_Å_eV": {"rev-vdW-DF2": -1.08, "RPBE": -0.95, "BEEF-vdW": -1.11, "r²SCAN+rVV10": -1.03, "range": "0.16 eV, 15% of their mean size", "signs": "agree"}, "in_rev-vdW-DF2": {"move_off_the_site_Å": 1.91, "height_over_the_clean_face's_outermost_atoms_Å": 0.9, "nearest_neighbours_Å": {"Ir": [1.8, 1.8]}, "bader_charge_e": -0.12, "largest_move_of_a_film_atom_Å": 0.05, "it_and_its_neighbours_Å": "H 0.00 0.00 0.90; Ir -0.09 -1.56 0.00; Ir 1.31 0.86 0.00"}}, {"site_under_the_outermost_atoms_Å": 2.2, "the_guest_lies": "at the side of the vacancy, whose own cost these energies include", "formation_energy_eV": {"rev-vdW-DF2": 1.46, "RPBE": 1.3, "BEEF-vdW": 1.53, "r²SCAN+rVV10": 1.26, "range": "0.27 eV, 19% of their mean size", "signs": "agree"}, "energy_over_that_at_4.4_Å_eV": {"rev-vdW-DF2": -0.7, "RPBE": -0.71, "BEEF-vdW": -0.7, "r²SCAN+rVV10": -0.82, "range": "0.12 eV, 16% of their mean size", "signs": "agree"}, "in_rev-vdW-DF2": {"move_off_the_site_Å": 1.19, "height_over_the_clean_face's_outermost_atoms_Å": -0.99, "nearest_neighbours_Å": {"Ir": [1.84, 1.84, 1.84]}, "bader_charge_e": -0.01, "largest_move_of_a_film_atom_Å": 0.07, "it_and_its_neighbours_Å": "H 0.00 0.00 -0.99; Ir 1.38 -0.80 -0.07; Ir 0.00 1.59 -0.07; Ir -1.38 -0.80 -0.07"}}, {"site_under_the_outermost_atoms_Å": 4.4, "the_guest_lies": "at the side of the vacancy, whose own cost these energies include", "formation_energy_eV": {"rev-vdW-DF2": 2.16, "RPBE": 2.02, "BEEF-vdW": 2.23, "r²SCAN+rVV10": 2.07, "range": "0.21 eV, 10% of their mean size", "signs": "agree"}, "in_rev-vdW-DF2": {"move_off_the_site_Å": 1.26, "height_over_the_clean_face's_outermost_atoms_Å": -4.78, "nearest_neighbours_Å": {"Ir": [1.85, 1.85, 1.9]}, "bader_charge_e": -0.04, "largest_move_of_a_film_atom_Å": 0.06, "it_and_its_neighbours_Å": "H 0.00 0.00 -4.78; Ir -0.30 1.79 -4.40; Ir -1.70 -0.63 -4.40; Ir -0.30 0.17 -6.64"}}], "run_times": ["rev-vdW-DF2 single points on a crystal at several volumes in VASP (1 atoms): 359 s on 16 vCPUs (AMD EPYC).", "RPBE single points on a crystal at several volumes in VASP (1 atoms): 35 s on 16 vCPUs (AMD EPYC).", "BEEF-vdW single points on a crystal at several volumes in VASP (1 atoms): 226 s on 16 vCPUs (Intel Xeon).", "r²SCAN+rVV10 single points on a crystal at several volumes in VASP (1 atoms): 80 s on 16 vCPUs (AMD EPYC).", "a search with the learned potential PET-MAD, 4 runs (54 atoms): 45 to 64 s each on 16 vCPUs (AMD EPYC).", "rev-vdW-DF2 relaxation of a slab in VASP, with the learned potential PET-MAD choosing the steps, 8 runs (54 atoms): 697 to 1,174 s each on 16 vCPUs (AMD EPYC, Intel Xeon).", "rev-vdW-DF2 single point on a slab in VASP, with Bader's charges by critic2, 7 runs (54 atoms): 247 to 949 s each on 16 vCPUs (AMD EPYC, Intel Xeon).", "RPBE, BEEF-vdW and r²SCAN+rVV10 single points on a slab in VASP, 4 runs (54 atoms): 1,554 to 2,506 s each on 16 vCPUs (AMD EPYC, Intel Xeon).", "rev-vdW-DF2 test for spin in VASP, 4 runs (54 atoms): 1,329 to 3,171 s each on 16 vCPUs (AMD EPYC).", "rev-vdW-DF2 relaxation of a molecule, and its single points in four functionals, in VASP (2 atoms): 132 s on 16 vCPUs (AMD EPYC)."]}